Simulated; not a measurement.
{"formula": "RbAu(SeO4)2", "space_group": "C2/m", "property": "band gap under pressure", "method": {"name": "r²SCAN, from cells of slightly less and more volume with the shape and atoms relaxed, at 0 K", "program": "dft", "known_error": "In our tests of r²SCAN on nine mostly stiff crystals without moments, the gap's dE/d ln V was on average 1.0 eV from the measured one and its dE/dP 7 meV per GPa, though a soft crystal's error per GPa can be many times that."}, "notes": ["The slopes leave out spin–orbit coupling, which can change them.", "The remaining notes are on the crystal's structure and ground state.", "In our tests on compounds of Rh, Ir, Pd, Pt or Au with oxygen or a halogen, the gap in r²SCAN was typically 30 to 50% narrower than HSE06's, which may itself be too wide."], "caution": "Some of these results are doubtful; see the notes after them.", "values": {"gap_slope_with_pressure_meV_per_GPa": 7.9, "gap_slope_with_log_volume_eV": -0.16, "least_direct_gap_slope_with_log_volume_eV": -0.2, "hydrostatic_bulk_modulus_GPa": 20.2}, "structure": {"cell": {"a": 10.772, "b": 5.27, "c": 7.485, "beta": 116.6}, "sites": [["Rb", "2a", 0, 0, 0], ["Au", "2d", 0, 0.5, 0.5], ["Se", "4i", 0.1991, 0, 0.6552], ["O", "4i", 0.1739, 0, 0.4264], ["O", "4i", 0.3557, 0, 0.8302], ["O", "8j", 0.117, 0.2486, 0.7062]], "relaxed_in": "r²SCAN", "starting_structure": "a measured one from the Crystallography Open Database"}, "ground_state": {"method": "r²SCAN", "program": "dft", "energy_above_hull_meV_per_atom": 0, "band_gap_eV": 1.88, "band_gap_with_spin_orbit_eV": 1.93, "magnetic_order": "none"}, "notes_on_the_results": {"notes": ["With 2% less and more volume (steps of 0.02 in ln V), and the shape and atoms relaxed, the pressure changes by +0.44 and −0.37 GPa, which is a bulk modulus of 20.2 GPa. Each 1% of volume changes a by 0.47%, b by 0.07% and c by 0.59%, and the angles too.", "The r²SCAN gap changes by +3 meV when squeezed and by −3 meV when stretched, so dE/d ln V is −0.16 eV and dE/dP is 7.9 meV per GPa.", "The least direct gap changes by +4 meV when squeezed and by −4 meV when stretched, so its dE/d ln V is −0.20 eV and its dE/dP is 9.7 meV per GPa.", "A slope of under 1 eV in the volume is within the method's error, so even its sign is unsure."]}, "run_times": {"this_property": ["r²SCAN relaxation in a fixed cell, 7 runs (12 atoms, 192 k-points): from 15 s (2 steps) to 29 s (4 steps) on 16 vCPUs (AMD EPYC), summing to 2.3 min.", "r²SCAN single point with band energies, 3 runs (12 atoms, 60 k-points): from 15 s (bands at 55 k-points) to 16 s (bands at 63 k-points) on 4 vCPUs (AMD EPYC), summing to 47 s.", "Together these used 40 vCPU-minutes."]}}